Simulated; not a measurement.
{"formula": "Sc2PdO", "space_group": "C2/m", "property": "orbital make-up of the electronic states", "method": {"name": "r²SCAN, with Löwdin's projections of the states", "program": "our DFT code", "known_error": "In our tests on 61 crystals, our DFT code and VASP agreed within 0.05 eV on a centre and 1 point on a share nine times in ten, but another choice of orbitals often changes a share by 10 to 60% of itself, and typically moves a centre by 0.1 eV, or by 0.3 for an early metal's d and 0.7 for a metal's p."}, "notes": ["Our DFT code projects the states on free atoms' orbitals, made orthogonal by Löwdin's method, and our own script averages over energy, so counts and shares are approximate.", "A shell's centre is the mean energy of the middle 80% of its filled states, over all its element's atoms, and its marks are the means around their 10% and 90% points. Its count includes its share of the bonds, so a formally empty shell has one too.", "What a shell has below the lowest energy that is counted, as in the 2s bands of N, O and F, is left out, so its count can be short.", "Energies are from the Fermi level, and states are counted down to −12 eV. A shell may have gaps between its marks, so its centre is a mean and needn't be a level. Weight in a distant band can pull a mark far out, and the centre too.", "Densities of states are of both spins, and are converged to about 5%, except beside narrow peaks and in dips. Those at the Fermi level are averaged over about 0.1 eV, so beside a steep edge they take in its tail.", "The rest of the states lies in shells that aren't named, such as most elements' outer s, or in no orbital, as between the atoms. Most metals' empty p shells aren't projected on, so their neighbours' counts and shares take in part of that weight.", "The d shell of Sc is wide enough to take in part of the neighbours' states, so its weight in the filled states and at the Fermi level can be too high."], "values": {"filled_shells": {"Sc 3d": {"electrons_per_atom": 1.6, "centre_eV": -2.87, "lower_mark_eV": -6.2, "upper_mark_eV": -0.2}, "Pd 4d": {"electrons_per_atom": 9.3, "centre_eV": -3.5, "lower_mark_eV": -4.3, "upper_mark_eV": -2.7}, "O 2p": {"electrons_per_atom": 4.9, "centre_eV": -5.94, "lower_mark_eV": -6.6, "upper_mark_eV": -4.5}}, "states_at_the_fermi_level_per_eV_per_atom": 0.53, "mean_states_per_eV_per_atom_in_ranges_from_the_fermi_level": {"−1.5 to 0 eV": 0.38, "−0.3 to 0 eV": 0.52, "0 to 0.3 eV": 0.59, "0 to 1.5 eV": 0.6}, "shares_at_the_fermi_level_percent": {"Sc 3d": 68, "Pd 4d": 4, "O 2p": 2, "the rest": 26}, "states_at_the_fermi_level_per_eV_per_atom_of_its_element": {"Sc 3d": 0.72, "Pd 4d": 0.081, "O 2p": 0.05}}, "structure": {"cell": {"a": 13.271, "b": 3.352, "c": 6.511, "beta": 111.09}, "sites": [["Sc", "4i", 0.0194, 0, 0.2704], ["Sc", "4i", 0.2979, 0, 0.2711], ["Pd", "4i", 0.3828, 0, 0.9268], ["O", "4i", 0.1066, 0, 0.6029]], "relaxed_in": "r²SCAN", "starting_structure": "a calculated one from the Alexandria database"}, "ground_state": {"method": "r²SCAN", "program": "our DFT code", "energy_above_hull_meV_per_atom": 102, "magnetic_order": "none"}, "notes_on_the_results": {"notes": ["Within 1.5 eV of the Fermi level the density of states, per eV and atom and averaged over about 0.1 eV, is highest (0.97) at +1.35 eV. Within 1.5 eV of the Fermi level it is lowest (0.21) at the lower end of that range."]}, "run_times": {"this_property": ["Our DFT code, r²SCAN single point with density of states (8 atoms, 726 k-points, 4,400-point k-mesh for the density of states): 48 s on 16 vCPUs (AMD EPYC)."]}}